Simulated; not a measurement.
{"formula": "YCoGa", "space_group": "C2/m", "property": "electric field gradients and quadrupole couplings", "method": {"name": "r²SCAN", "program": "dft", "known_error": "In our tests on 74 crystals, none a known magnet or with a U, 83 quadrupole couplings lay typically 10% from the measured ones, but small ones can be far off, and in four salts with nearly degenerate d orbitals Fe's Mössbauer splittings were mostly 1.6 to 3 times too large."}, "notes": ["The gradients are for atoms at rest. Vzz is the tensor's principal value of largest size. A coupling is the size of eQVzz/h, for the isotope's tabulated quadrupole moment Q (Stone, IAEA, INDC(NDS)-0833, 2021).", "The gradients are those of the magnetic state, whose order, uneven filling of the orbitals or slight distortion can give a site a gradient or an asymmetry that the structure's symmetry forbids. Where it makes a site's atoms differ, the largest is given. An NQR line leaves out the hyperfine field of that order, which would split it.", "The remaining notes are on the crystal's structure and ground state.", "r²SCAN puts the magnetic metals Cr, Fe and Co too low in energy beside many of their compounds, so one that has been made can seem unstable, most of all where that element is among its competing phases.", "r²SCAN can give a metal moments that are too large, or that the real one lacks, and can choose the wrong order."], "caution": "Some of these results are doubtful; see the notes after them.", "structure": {"cell": {"a": 11.682, "b": 4.035, "c": 4.943, "beta": 104.69}, "sites": [["Y", "4i", 0.1156, 0, 0.3207], ["Co", "4i", 0.2121, 0, 0.8935], ["Ga", "4i", 0.4108, 0, 0.2046]], "relaxed_in": "r²SCAN", "starting_structure": "a calculated one from the Alexandria database"}, "values": {"sites": {"Y": {"Vzz_1e21_V_per_m2": -4.52, "asymmetry": 0.25}, "Co": {"Vzz_1e21_V_per_m2": 3.38, "asymmetry": 0.25, "isotope": "59Co", "quadrupole_coupling_size_MHz": 34.4, "highest_NQR_line_MHz": 7.31}, "Ga": {"Vzz_1e21_V_per_m2": 7.76, "asymmetry": 0.77, "Vzz_axis": "at 81° to its shortest bond (to Co)", "isotope": "69Ga", "quadrupole_coupling_size_MHz": 32.1, "highest_NQR_line_MHz": 17.5}}}, "ground_state": {"method": "r²SCAN", "program": "dft", "energy_above_hull_meV_per_atom": 94, "magnetic_order": "antiferromagnetic"}, "notes_on_the_results": {"notes": ["By Löwdin's projections, Ga's p orbital along the axis of Vzz holds 0.81 electrons, and the two across it 0.90 each on average. These counts move charge from anions to cations, so they compare only between sites with like neighbours, and to about 0.03 electron. In our tests an imbalance of under 0.2 electron followed the gradient poorly.", "At Y and Co, a coarser mesh of k-points may change the gradient by up to a quarter, or by 0.04 × 10²¹ V/m² where it is small.", "The remaining notes are on the crystal's structure and ground state.", "Another structure of this formula, one from the Materials Project in space group Pnma, lies 42 meV per atom below the crystal."]}, "run_times": {"this_property": ["r²SCAN single point with electric field gradients, 2 runs (12 atoms, spin-polarised): 34 s (400 k-points) and 67 s (864 k-points) on 16 vCPUs (AMD EPYC).", "r²SCAN single point (12 atoms, 400 k-points, spin-polarised): 36 s on 16 vCPUs (AMD EPYC).", "Together these used 37 vCPU-minutes."]}}